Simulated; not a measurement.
{"formula": "Ta3Fe8Ga", "space_group": "P3m1", "property": "orbital make-up of the electronic states", "method": {"name": "r²SCAN, with Löwdin's projections of the states", "program": "our DFT code", "known_error": "In our tests on 61 crystals, our DFT code and VASP agreed within 0.05 eV on a centre and 1 point on a share nine times in ten, but another choice of orbitals often changes a share by 10 to 60% of itself, and typically moves a centre by 0.1 eV, or by 0.3 for an early metal's d and 0.7 for a metal's p."}, "notes": ["Our DFT code projects the states on free atoms' orbitals, made orthogonal by Löwdin's method, and our own script averages over energy, so counts and shares are approximate.", "A shell's centre is the mean energy of the middle 80% of its filled states, over all its element's atoms, and its marks are the means around their 10% and 90% points. Its count includes its share of the bonds, so a formally empty shell has one too.", "Energies are from the Fermi level, and states are counted down to −12 eV, or −17 for Ta 5d, Ga 4s and Ga 4p. A shell may have gaps between its marks, so its centre is a mean and needn't be a level. Weight in a distant band can pull a mark far out, and the centre too.", "Densities of states are of both spins, and are converged to about 5%, except beside narrow peaks and in dips. Those at the Fermi level are averaged over about 0.1 eV, so beside a steep edge they take in its tail.", "The rest of the states lies in shells that aren't named, such as most elements' outer s, or in no orbital, as between the atoms. Most metals' empty p shells aren't projected on, so their neighbours' counts and shares take in part of that weight.", "These states are calculated without spin–orbit coupling, which would split Ta 5d.", "The remaining notes are on the crystal's structure and ground state.", "r²SCAN puts the magnetic metals Cr, Fe and Co too low in energy beside many of their compounds, so one that has been made can seem unstable, most of all where that element is among its competing phases.", "r²SCAN can give a metal moments that are too large, or that the real one lacks, and can choose the wrong order."], "values": {"filled_shells": {"Ta 5d": {"electrons_per_atom": 4.1, "centre_eV": -2.75, "lower_mark_eV": -5.1, "upper_mark_eV": -0.7}, "Fe 3d": {"electrons_per_atom": 6.8, "centre_eV": -2.63, "lower_mark_eV": -4.6, "upper_mark_eV": -0.9}, "Ga 4s": {"electrons_per_atom": 1.2, "centre_eV": -7.4, "lower_mark_eV": -9.2, "upper_mark_eV": -2.7}, "Ga 4p": {"electrons_per_atom": 2.7, "centre_eV": -3.8, "lower_mark_eV": -6.4, "upper_mark_eV": -1.1}}, "states_at_the_fermi_level_per_eV_per_atom": 0.56, "mean_states_per_eV_per_atom_in_ranges_from_the_fermi_level": {"−1.5 to 0 eV": 0.94, "−0.3 to 0 eV": 0.63, "0 to 0.3 eV": 0.77, "0 to 1.5 eV": 0.85}, "shares_at_the_fermi_level_percent": {"Fe 3d": 57, "Ta 5d": 31, "Ga 4p": 4, "the rest": 8}, "states_at_the_fermi_level_per_eV_per_atom_of_its_element": {"Ta 5d": 0.69, "Fe 3d": 0.48, "Ga 4s": 0.017, "Ga 4p": 0.24}}, "structure": {"cell": {"a": 4.83, "c": 7.838}, "sites": [["Ta", "1a", 0, 0, 0], ["Ta", "1a", 0, 0, 0.3819], ["Ta", "1b", "1/3", "2/3", 0.5105], ["Fe", "1c", "2/3", "1/3", 0.4414], ["Fe", "1c", "2/3", "1/3", 0.9422], ["Fe", "3d", 0.4967, 0.5033, 0.1929], ["Fe", "3d", 0.8351, 0.1649, 0.6922], ["Ga", "1b", "1/3", "2/3", 0.885]], "relaxed_in": "r²SCAN", "starting_structure": "a calculated one, made by putting other elements into a structure from the Materials Project or the Crystallography Open Database and relaxing it with the learned potential PET-OMat"}, "ground_state": {"method": "r²SCAN", "program": "our DFT code", "energy_above_hull_meV_per_atom": 60, "magnetic_order": "ferrimagnetic"}, "notes_on_the_results": {"notes": ["Within 1.5 eV of the Fermi level the density of states, per eV and atom and averaged over about 0.1 eV, is highest (1.49) at the lower end of that range. Within 1.5 eV of the Fermi level it is lowest (0.56) at the Fermi level."]}, "run_times": {"this_property": ["Our DFT code, r²SCAN single point with density of states (12 atoms, 405 k-points, 2,304-point k-mesh for the density of states, spin-polarised): 1.9 min on 16 vCPUs (AMD EPYC)."]}}